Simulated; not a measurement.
{"formula": "KCdZnCl5", "space_group": "C2/c", "property": "band gap", "method": {"name": "HSE06, without phonons or spin–orbit coupling, but for the values that name the coupling", "program": "dft"}, "notes": ["Coordinates of k are in the reciprocal axes of the conventional cell."], "values": {"band_gap_eV": 4.91, "gap_type": "indirect", "valence_top_at": "zone-boundary point k = (0.5, 0.5, 0)", "conduction_bottom_at": "Γ", "least_direct_gap_eV": 4.96, "least_direct_gap_at": "Γ", "band_gap_with_spin_orbit_eV": 4.91}, "structure": {"cell": {"a": 8.601, "b": 11.586, "c": 9.144, "beta": 112.27}, "sites": [["K", "4e", 0, 0.3518, 0.25], ["Cd", "4a", 0, 0, 0], ["Zn", "4e", 0, 0.6852, 0.25], ["Cl", "4e", 0, 0.0875, 0.25], ["Cl", "8f", 0.1237, 0.2068, 0.6192], ["Cl", "8f", 0.1805, 0.4286, 0.9443]], "relaxed_in": "r²SCAN+rVV10", "starting_structure": "a calculated one from the Alexandria database"}, "ground_state": {"method": "r²SCAN+rVV10", "program": "dft", "energy_above_hull_meV_per_atom": 13, "band_gap_eV": 4.11, "magnetic_order": "none"}, "notes_on_the_results": {"notes": ["Spin–orbit coupling doesn't change the gap in r²SCAN on this structure, and so is taken not to change HSE06's."], "on_the_method": {"known_error": "In our tests on ten ionic halides to which it gave 4 to 6 eV, HSE06 was 1.1 to 2.6 eV narrower than the measured band gap."}}, "run_times": {"this_property": ["HSE06 single point with band energies (16 atoms, 18 k-points, bands at 5 k-points): 35 s on 16 vCPUs (Intel Xeon).", "r²SCAN single point (16 atoms, 24 k-points): 21 s on 4 vCPUs (Intel Xeon).", "r²SCAN single point (16 atoms, 100 k-points): 6 s on 16 vCPUs (AMD EPYC).", "r²SCAN single point with band energies, 2 runs (16 atoms, 24 k-points): 6 s (bands at 36 k-points) and 8 s (bands at 73 k-points) on 16 vCPUs (AMD EPYC).", "r²SCAN+SOC single point with band energies (16 atoms, 24 k-points, with a search for the band edges over many further k-points): 15 s on 16 vCPUs (AMD EPYC).", "Together these used 20 vCPU-minutes.", "Of these, the runs added for a study of the band edges with spin–orbit coupling (methods run: r²SCAN, r²SCAN+SOC) used 11 vCPU-minutes.", "A calculation may also rest on runs that weren't added for it."]}}